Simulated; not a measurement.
{"series": "recombinative desorption, as the site's atoms change (reaction: F* + H* → HF(g); crystal: Ge; face: (111); cover of the other sites: H; site: two neighbouring top atoms)", "what_changes": "the site's atoms", "about": "These values are gathered from the members' own records, and the series may have further members that aren't given here. A pair of members is compared in the methods that have both. The methods disagree on it if two put it in opposite orders, each by more than any stated margin, and it's otherwise too close to tell if one is within that margin. Signs are counted likewise. A percentage is null where the mean size is within the margin. Agreement between methods doesn't show that they're right.", "quantities": [{"quantity": "the barrier from the lowest earlier minimum on the surface to the saddle, in eV", "methods_and_checks": ["Plane-wave PAW DFT on slabs in the DFT code, with no zero-point terms. A learned potential proposed the structures, r²SCAN+rVV10 converged them, and any other method is a single point on those. This sort of step missed our check against measurements. Against 6 measured barriers to the desorption of H₂ from Si, Ge and diamond, and of HCl and HBr from Ge, with zero-point terms added and the lowest of our mechanisms for each, r²SCAN+rVV10 was off by 0.33 eV on average (15% of their mean size), and too high in 4. On the same structures the error was 0.34 eV (15%) in HSE06-D3(BJ), 0.43 eV (19%) in rev-vdW-DF2, 0.49 eV (21%) in RPBE. Of 8 differences over 0.3 eV between those cases, r²SCAN+rVV10 had the right sign in 8, and was off by 0.63 eV (39%) on average. Most of the references rest on desorption peaks with an assumed prefactor, and are uncertain by about 15%. The largest misses, on diamond, are each for one mechanism. RPBE has no dispersion term, so can put a state that dispersion binds, as it does a large adsorbed molecule, far too high. The methods' agreement is therefore also counted without it."], "members": [{"member": "at two neighbouring top atoms (Ge–F and Ge–H)", "r²SCAN+rVV10": 1.88, "HSE06-D3(BJ)": 1.96, "rev-vdW-DF2": 1.57, "RPBE": 1.66}, {"member": "at two neighbouring top atoms (Ge–F and Sn–H)", "r²SCAN+rVV10": 1.56, "HSE06-D3(BJ)": 1.68, "rev-vdW-DF2": 1.27, "RPBE": 1.36}], "agreement": {"margin": 0.03, "all methods but RPBE": {"on_each_member's_sign": {"agree": 2, "disagree": 0}, "on_each_pair's_order": {"agree": 1, "disagree": 0}}, "all methods": {"on_each_member's_sign": {"agree": 2, "disagree": 0}, "on_each_pair's_order": {"agree": 1, "disagree": 0}}, "HSE06-D3(BJ) against r²SCAN+rVV10": {"on_each_member's_sign": {"agree": 2, "disagree": 0}, "on_each_pair's_order": {"agree": 1, "disagree": 0}, "mean_difference": 0.1, "mean_absolute_difference_as_percent_of_the_mean_size": 5.8, "mean_absolute_difference_in_changes_between_members_as_percent_of_their_mean_size": 12.5}, "rev-vdW-DF2 against r²SCAN+rVV10": {"on_each_member's_sign": {"agree": 2, "disagree": 0}, "on_each_pair's_order": {"agree": 1, "disagree": 0}, "mean_difference": -0.3, "mean_absolute_difference_as_percent_of_the_mean_size": 17.4, "mean_absolute_difference_in_changes_between_members_as_percent_of_their_mean_size": 6.2}, "RPBE against r²SCAN+rVV10": {"on_each_member's_sign": {"agree": 2, "disagree": 0}, "on_each_pair's_order": {"agree": 1, "disagree": 0}, "mean_difference": -0.21, "mean_absolute_difference_as_percent_of_the_mean_size": 12.2, "mean_absolute_difference_in_changes_between_members_as_percent_of_their_mean_size": 6.3}}}, {"quantity": "the largest rise on the whole way from the reactants to the products, any desorption included, in eV", "methods_and_checks": ["Plane-wave PAW DFT on slabs in the DFT code, with no zero-point terms. A learned potential proposed the structures, r²SCAN+rVV10 converged them, and any other method is a single point on those. This sort of step missed our check against measurements. Against 6 measured barriers to the desorption of H₂ from Si, Ge and diamond, and of HCl and HBr from Ge, with zero-point terms added and the lowest of our mechanisms for each, r²SCAN+rVV10 was off by 0.33 eV on average (15% of their mean size), and too high in 4. On the same structures the error was 0.34 eV (15%) in HSE06-D3(BJ), 0.43 eV (19%) in rev-vdW-DF2, 0.49 eV (21%) in RPBE. Of 8 differences over 0.3 eV between those cases, r²SCAN+rVV10 had the right sign in 8, and was off by 0.63 eV (39%) on average. Most of the references rest on desorption peaks with an assumed prefactor, and are uncertain by about 15%. The largest misses, on diamond, are each for one mechanism. RPBE has no dispersion term, so can put a state that dispersion binds, as it does a large adsorbed molecule, far too high. The methods' agreement is therefore also counted without it."], "members": [{"member": "at two neighbouring top atoms (Ge–F and Ge–H)", "r²SCAN+rVV10": 2.07, "HSE06-D3(BJ)": 1.96, "rev-vdW-DF2": 1.6, "RPBE": 1.66}, {"member": "at two neighbouring top atoms (Ge–F and Sn–H)", "r²SCAN+rVV10": 1.64, "HSE06-D3(BJ)": 1.68, "rev-vdW-DF2": 1.27, "RPBE": 1.36}], "agreement": {"margin": 0.03, "all methods but RPBE": {"on_each_member's_sign": {"agree": 2, "disagree": 0}, "on_each_pair's_order": {"agree": 1, "disagree": 0}}, "all methods": {"on_each_member's_sign": {"agree": 2, "disagree": 0}, "on_each_pair's_order": {"agree": 1, "disagree": 0}}, "HSE06-D3(BJ) against r²SCAN+rVV10": {"on_each_member's_sign": {"agree": 2, "disagree": 0}, "on_each_pair's_order": {"agree": 1, "disagree": 0}, "mean_difference": -0.035, "mean_absolute_difference_as_percent_of_the_mean_size": 4.0, "mean_absolute_difference_in_changes_between_members_as_percent_of_their_mean_size": 34.9}, "rev-vdW-DF2 against r²SCAN+rVV10": {"on_each_member's_sign": {"agree": 2, "disagree": 0}, "on_each_pair's_order": {"agree": 1, "disagree": 0}, "mean_difference": -0.42, "mean_absolute_difference_as_percent_of_the_mean_size": 22.6, "mean_absolute_difference_in_changes_between_members_as_percent_of_their_mean_size": 23.3}, "RPBE against r²SCAN+rVV10": {"on_each_member's_sign": {"agree": 2, "disagree": 0}, "on_each_pair's_order": {"agree": 1, "disagree": 0}, "mean_difference": -0.345, "mean_absolute_difference_as_percent_of_the_mean_size": 18.6, "mean_absolute_difference_in_changes_between_members_as_percent_of_their_mean_size": 30.2}}}, {"quantity": "the reaction energy, in eV", "methods_and_checks": ["Plane-wave PAW DFT on slabs in the DFT code, with no zero-point terms. A learned potential proposed the structures, r²SCAN+rVV10 converged them, and any other method is a single point on those. This sort of step missed our check against measurements. Against 6 measured barriers to the desorption of H₂ from Si, Ge and diamond, and of HCl and HBr from Ge, with zero-point terms added and the lowest of our mechanisms for each, r²SCAN+rVV10 was off by 0.33 eV on average (15% of their mean size), and too high in 4. On the same structures the error was 0.34 eV (15%) in HSE06-D3(BJ), 0.43 eV (19%) in rev-vdW-DF2, 0.49 eV (21%) in RPBE. Of 8 differences over 0.3 eV between those cases, r²SCAN+rVV10 had the right sign in 8, and was off by 0.63 eV (39%) on average. Most of the references rest on desorption peaks with an assumed prefactor, and are uncertain by about 15%. The largest misses, on diamond, are each for one mechanism. RPBE has no dispersion term, so can put a state that dispersion binds, as it does a large adsorbed molecule, far too high. The methods' agreement is therefore also counted without it."], "members": [{"member": "at two neighbouring top atoms (Ge–F and Ge–H)", "r²SCAN+rVV10": 2.07, "HSE06-D3(BJ)": 1.93, "rev-vdW-DF2": 1.6, "RPBE": 1.41}, {"member": "at two neighbouring top atoms (Ge–F and Sn–H)", "r²SCAN+rVV10": 1.64, "HSE06-D3(BJ)": 1.52, "rev-vdW-DF2": 1.18, "RPBE": 0.97}], "agreement": {"margin": 0.03, "all methods but RPBE": {"on_each_member's_sign": {"agree": 2, "disagree": 0}, "on_each_pair's_order": {"agree": 1, "disagree": 0}}, "all methods": {"on_each_member's_sign": {"agree": 2, "disagree": 0}, "on_each_pair's_order": {"agree": 1, "disagree": 0}}, "HSE06-D3(BJ) against r²SCAN+rVV10": {"on_each_member's_sign": {"agree": 2, "disagree": 0}, "on_each_pair's_order": {"agree": 1, "disagree": 0}, "mean_difference": -0.13, "mean_absolute_difference_as_percent_of_the_mean_size": 7.0, "mean_absolute_difference_in_changes_between_members_as_percent_of_their_mean_size": 4.7}, "rev-vdW-DF2 against r²SCAN+rVV10": {"on_each_member's_sign": {"agree": 2, "disagree": 0}, "on_each_pair's_order": {"agree": 1, "disagree": 0}, "mean_difference": -0.465, "mean_absolute_difference_as_percent_of_the_mean_size": 25.1, "mean_absolute_difference_in_changes_between_members_as_percent_of_their_mean_size": 2.3}, "RPBE against r²SCAN+rVV10": {"on_each_member's_sign": {"agree": 2, "disagree": 0}, "on_each_pair's_order": {"agree": 1, "disagree": 0}, "mean_difference": -0.665, "mean_absolute_difference_as_percent_of_the_mean_size": 35.8, "mean_absolute_difference_in_changes_between_members_as_percent_of_their_mean_size": 2.3}}}]}